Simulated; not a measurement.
{"formula": "TmMn2", "space_group": "P6_3/mmc", "property": "altermagnetism and spin splitting", "method": {"name": "r²SCAN", "program": "our DFT code", "known_error": "Its classing of a given order agreed with a second analysis for all 137 antiferromagnets in our tests, so it is as sure as the calculated order and structure."}, "notes": ["The class leaves out the moments of the 4f electrons that are held in the core, and so holds only while those have no order of their own.", "The remaining notes are on the crystal's structure and ground state.", "A real form can lie above another if it is made at high pressure or temperature. DFT can also misrank two forms, as r²SCAN puts rutile above anatase, and hcp Co above bcc.", "Tm is calculated as trivalent, with its 4f electrons held in the core, so their moment and levels are left out. Its PAW file is pslibrary's, regenerated with an added f projector that was set by agreement with VASP.", "r²SCAN can give a metal moments that are too large, or that the real one lacks, and can choose the wrong order.", "r²SCAN's large moments on Mn made several metals' volumes over 5% too large in our tests."], "caution": "The crystal's structure or ground state is in some doubt; see the notes after the results.", "structure": {"cell": {"a": 5.459, "c": 8.935}, "sites": [["Tm", "4f", "1/3", "2/3", 0.0622], ["Mn", "2a", 0, 0, 0], ["Mn", "6h", 0.832, 0.664, 0.25]], "relaxed_in": "r²SCAN", "starting_structure": "a measured one from the Crystallography Open Database"}, "values": {"is_altermagnet_without_4f_moments": false, "largest_spin_moment_within_a_sphere_without_4f_moments_μB": 3.81, "best_other_order_less_best_altermagnet_meV_per_magnetic_atom": -61}, "ground_state": {"method": "r²SCAN", "program": "our DFT code", "energy_above_hull_meV_per_atom": 10, "magnetic_order_without_4f_moments": "antiferromagnetic"}, "notes_on_the_results": {"notes": ["In the calculated order, spins are opposed in 2/3 of the Mn2–Mn2 pairs at 2.71 Å and in 2/3 of the Mn1–Mn2 pairs at 2.74 Å. An element's sites are numbered as they come in the structure. The real crystal's pattern can be another.", "It isn't an altermagnet, since a translation takes one spin's atoms to the other's, which makes the two spins' bands the same at every k-point. Of the orders that were searched, the best altermagnet lies 61 meV per Mn higher. That compares the best order of each sort on the structure and k-points of the search's rougher runs, and so leaves out what each gains by relaxing.", "The remaining notes are on the crystal's structure and ground state.", "Its volume ends 13% larger than in the measured structure from which it began, which is beyond the usual error.", "The crystal lies 10 meV per atom above another structure of this formula, one built by analogy with a form of TmFe₂, in space group Fd-3m.", "A non-collinear magnetic order, of which none was calculated, is likely to be lower.", "In its magnetic order, a distortion strains the crystal by up to 0.5% and shifts atoms by up to 0.10 Å, which is averaged out in the structure that is given."]}}